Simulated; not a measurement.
{"material": "TaTe₂ on Ge(111)", "family": "metallic compounds on silicon and germanium", "design": {"semiconductor": "Ge", "face": "(111)", "contact": "TaTe2"}, "name": "TaTe₂ on Ge(111)", "semiconductor": "Ge", "semiconductor_face": "(111)", "contact": "TaTe2", "contact_structure": "relaxed from COD 2310358", "contact_space_group": "C2/m", "spin": "none, so any magnetic order is left out", "terminating_element": null, "segregated_element": null, "method": "Periodic cells of alternating semiconductor and contact, each with two interfaces and its own orientation of the contact, which takes the strain. The learned potential PET-MAD chose each cell's endings and arrangement. Our DFT code then relaxed all but the semiconductor's middle in r²SCAN (PAW, 480 eV). A barrier joins r²SCAN's Fermi level to the bulk's HSE06 band edges through the electrostatic potential in that middle, with spin–orbit coupling in the valence edge. It and the interface energy are means of the cell's two interfaces. The interface energy is against the bulk semiconductor and the strained contact, whose strain energy is the learned potential's, at the chemical potentials given, which are in the middle of any range that is left free, and against the pure element for any added atoms. That with no reservoir has each cell at the potentials that favour it least, of those that the two crystals allow. A relaxation has settled once its forces are under 0.12 eV/Å and the next step promises under 0.03 eV, or once they are under 0.35 eV/Å and two steps have gained under 0.03 eV.", "check_against_measurements": {"summary": "This method failed its comparison with measurements on such contacts. Against published barriers of 12 compound contacts on Si and Ge, half of them sputtered nitrides and most with one reading, it was 0.30 eV off (root mean square). The difference between two contacts was 0.36 eV off, which is worse than the 0.26 eV of predicting none, and had the right sign in only 7 of 18 pairs that differ by 0.2 eV or more. Three of the nitrides, including the worst miss, had an amorphous layer at the interface, which the calculation lacks, but it fails without them too. SiGe and interface energies are unchecked. So these values are this method's, and aren't known to be a real contact's.", "properties": {}}, "known_limit": "In the comparison with measurements, six of the seven contacts on Ge whose electron barriers were calculated under 0.35 eV measure 0.49 to 0.60 eV. So a low calculated electron barrier on Ge, or a high one for holes, is probably not a real contact's.", "notes": ["every interface is clean and at 0 K; the search lets the outer 3 to 4 Å of each crystal mix, which for a reactive metal can take up most or all of the contact, as that may be only 11 Å thick", "the search is short and can miss the lowest arrangement, and the barriers have no image lowering or band bending", "the k-mesh is shifted to leave out the zone's centre, so states at a band's very edge aren't sampled; a negative barrier means that the Fermi level lies in the band, and its size is rough", "VASP supplied the band edges' small steps from the k-mesh to the true extrema, and the spin–orbit shift"], "caution": "Some of these results are doubtful; see the notes after them.", "electron_barrier_eV": 0.68, "hole_barrier_eV": -0.03, "hse06_band_gap_eV": 0.65, "interface_energy_J_per_m2": 0.6, "interface_energy_with_no_reservoir_J_per_m2": 0.76, "values_are": "means over the cells", "cells_without_a_result": 0, "barrier_standard_error_eV": 0.07, "barrier_standard_error_is": "from the 0.14 eV by which such a contact's cells usually scatter", "chemical_potentials_against_the_elements_eV": {"Ge": 0.0, "Ta": -0.63, "Te": -0.32}, "cells": [{"contact_face": "(001)", "contact_strains_percent": [2.8, -3.5], "area_angstrom2": 111.6, "formula": "Ge128Ta28Te56", "electron_barrier_eV": 0.72, "hole_barrier_eV": -0.07, "interface_energy_J_per_m2": 0.63, "k_mesh": [4, 2, 1], "largest_force_eV_per_angstrom": 0.09, "relaxation_settled": true, "thickest_mixed_layer_angstrom": 0.0, "contact_atoms": 84, "contact_atoms_over_3.6_angstrom_from_the_semiconductors": 62, "structure_from_the_learned_potential": {"lattice_angstrom": [[-8.027, 0.0, 0.0], [4.013, -13.902, 0.0], [-1.193, -0.169, 47.447]], "species": ["Te", "Te", "Te", "Ta", "Ta", "Te", "Ta", "Ta", "Ta", "Ta", "Ta", "Ta", "Te", "Te", "Te", "Te", "Te", "Te", "Te", "Te", "Ge", "Ge", "Ge", "Ge", "Ge", "Ge", "Ge", "Ge", "Ge", "Ge", "Ge", "Ge", "Ge", "Ge", "Ge", "Ge", "Ge", "Ge", "Ge", "Ge", "Ge", "Ge", "Ge", "Ge", "Ge", "Ge", "Ge", "Ge", "Ge", "Ge", "Ge", "Ge", "Ge", "Ge", "Ge", "Ge", "Ge", "Ge", "Ge", "Ge", "Ge", "Ge", "Ge", "Ge", "Ge", "Ge", "Ge", "Ge", "Ge", "Ge", "Ge", "Ge", "Ge", "Ge", "Ge", "Ge", "Ge", "Ge", "Ge", "Ge", "Ge", "Ge", "Ge", "Ge", "Ge", "Ge", "Ge", "Ge", "Ge", "Ge", "Ge", "Ge", "Ge", "Ge", "Ge", "Ge", "Ge", "Ge", "Ge", "Ge", "Ge", "Ge", "Ge", "Ge", "Ge", "Ge", "Ge", "Ge", "Ge", "Ge", "Ge", "Ge", "Ge", "Ge", "Ge", "Ge", "Ge", "Ge", "Ge", "Ge", "Ge", "Ge", "Ge", "Ge", "Ge", "Ge", "Ge", "Ge", "Ge", "Ge", "Ge", "Ge", "Ge", "Ge", "Ge", "Ge", "Ge", "Ge", "Ge", "Ge", "Ge", "Ge", "Ge", "Ge", "Ge", "Ge", "Ge", "Ge", "Te", "Te", "Te", "Te", "Te", "Te", "Te", "Te", "Ta", "Ta", "Ta", "Ta", "Ta", "Ta", "Te", "Ta", "Ta", "Te", "Te", "Te", "Te", "Te", "Te", "Te", "Te", "Te", "Te", "Te", "Te", "Te", "Te", "Te", "Ta", "Ta", "Ta", "Ta", "Te", "Te", "Te", "Te", "Ta", "Ta", "Ta", "Ta", "Te", "Te", "Te", "Te", "Ta", "Ta", "Ta", "Ta", "Te", "Te", "Te", "Te", "Te", "Te", "Te", "Te", "Te", "Te", "Te", "Te"], "cartesian_positions_angstrom": [[0.175, -10.699, -17.672], [1.184, -7.197, -17.52], [-5.792, -3.691, -17.439], [-5.35, -9.535, -17.379], [1.756, -12.947, -17.383], [-4.74, -0.248, -17.397], [-4.355, -6.038, -17.335], [-3.273, -2.566, -17.331], [1.268, -10.938, -15.176], [-3.378, -0.6, -14.953], [2.085, -7.654, -14.915], [-4.617, -4.083, -14.918], [-2.033, -3.004, -14.943], [3.005, -13.162, -14.925], [-3.314, -6.481, -14.86], [-4.264, -9.818, -14.785], [-0.425, -8.739, -14.49], [0.837, -5.148, -14.324], [-5.91, -1.674, -14.225], [-0.896, -12.266, -14.11], [-2.25, -1.087, -12.25], [-4.062, -4.561, -12.21], [2.116, -8.017, -12.174], [-3.995, -11.548, -12.053], [-1.751, -8.156, -11.924], [0.078, -4.669, -11.796], [-0.038, -11.624, -11.69], [-6.12, -1.206, -11.651], [-2.061, -3.419, -11.278], [-3.892, -6.899, -11.269], [-0.201, 0.014, -11.201], [2.056, -10.333, -11.195], [0.196, -6.986, -10.999], [-2.048, -10.42, -10.988], [-5.944, -3.541, -10.94], [-4.052, -0.053, -10.917], [-1.996, -3.473, -8.751], [-3.946, -6.939, -8.743], [-0.061, -0.016, -8.697], [2.005, -10.405, -8.695], [0.043, -6.947, -8.567], [-2.017, -10.415, -8.55], [-6.013, -3.494, -8.524], [-4.034, -0.011, -8.504], [-1.984, -5.771, -7.809], [-4.028, -9.232, -7.801], [-0.025, -2.322, -7.797], [2.001, -12.716, -7.789], [-2.067, -12.759, -7.786], [0.014, -9.268, -7.776], [-5.95, -5.821, -7.777], [-3.981, -2.346, -7.769], [0.0, -2.317, -5.325], [2.007, -12.744, -5.325], [0.0, -9.268, -5.325], [-4.013, -2.317, -5.325], [-2.007, -12.744, -5.325], [-4.013, -9.268, -5.325], [-6.02, -5.793, -5.325], [-2.007, -5.793, -5.325], [-6.02, -1.158, -4.506], [-4.013, -11.585, -4.506], [2.007, -8.11, -4.506], [-2.007, -1.158, -4.506], [0.0, -11.585, -4.506], [-2.007, -8.11, -4.506], [-4.013, -4.634, -4.506], [0.0, -4.634, -4.506], [-6.02, -1.158, -2.048], [-4.013, -11.585, -2.048], [2.007, -8.11, -2.048], [-2.007, -1.158, -2.048], [0.0, -11.585, -2.048], [-2.007, -8.11, -2.048], [-4.013, -4.634, -2.048], [0.0, -4.634, -2.048], [-4.013, 0.0, -1.229], [-2.007, -10.427, -1.229], [-4.013, -6.951, -1.229], [0.0, 0.0, -1.229], [2.007, -10.427, -1.229], [0.0, -6.951, -1.229], [-2.007, -3.476, -1.229], [-6.02, -3.476, -1.229], [-4.013, 0.0, 1.229], [-2.007, -10.427, 1.229], [-4.013, -6.951, 1.229], [0.0, 0.0, 1.229], [2.007, -10.427, 1.229], [0.0, -6.951, 1.229], [-2.007, -3.476, 1.229], [-6.02, -3.476, 1.229], [2.007, -12.744, 2.048], [0.0, -9.268, 2.048], [-2.007, -5.793, 2.048], [-2.007, -12.744, 2.048], [-4.013, -9.268, 2.048], [-6.02, -5.793, 2.048], [0.0, -2.317, 2.048], [-4.013, -2.317, 2.048], [2.007, -12.744, 4.506], [0.0, -9.268, 4.506], [-2.007, -5.793, 4.506], [-2.007, -12.744, 4.506], [-4.013, -9.268, 4.506], [-6.02, -5.793, 4.506], [0.0, -2.317, 4.506], [-4.013, -2.317, 4.506], [-4.013, -11.585, 5.325], [2.007, -8.11, 5.325], [0.0, -4.634, 5.325], [0.0, -11.585, 5.325], [-2.007, -8.11, 5.325], [-4.013, -4.634, 5.325], [-6.02, -1.158, 5.325], [-2.007, -1.158, 5.325], [-0.038, -11.554, 7.768], [-4.034, -4.633, 7.775], [1.932, -8.08, 7.776], [-1.95, -1.144, 7.786], [-6.018, -1.184, 7.788], [-3.991, -11.581, 7.797], [0.011, -4.669, 7.801], [-2.034, -8.131, 7.809], [0.016, -13.89, 8.502], [1.996, -10.408, 8.522], [-2.002, -3.489, 8.55], [-4.062, -6.955, 8.566], [-6.024, -3.495, 8.695], [-3.956, -13.888, 8.7], [-0.073, -6.962, 8.742], [-2.022, -10.428, 8.753], [0.033, -13.842, 10.914], [1.925, -10.359, 10.936], [-1.967, -3.477, 10.986], [-4.216, -6.91, 10.996], [-6.073, -3.565, 11.192], [-7.834, -0.01, 11.204], [-0.131, -6.997, 11.268], [-1.962, -10.474, 11.282], [2.099, -12.692, 11.655], [-3.98, -2.271, 11.681], [-4.105, -9.224, 11.801], [-2.276, -5.736, 11.928], [-0.022, -2.356, 12.062], [-6.136, -5.882, 12.17], [0.045, -9.337, 12.204], [-1.769, -12.81, 12.248], [-3.13, -1.629, 14.102], [1.888, -12.223, 14.229], [-4.867, -8.743, 14.328], [-3.598, -5.151, 14.496], [0.232, -4.072, 14.768], [-0.71, -7.415, 14.849], [-7.038, -0.727, 14.914], [-2.0, -10.891, 14.933], [0.584, -9.824, 14.915], [-6.114, -6.232, 14.907], [-0.651, -13.296, 14.946], [-5.299, -2.948, 15.169], [-0.766, -11.333, 17.326], [0.316, -7.862, 17.328], [0.698, -13.65, 17.393], [-5.798, -0.955, 17.376], [1.308, -4.357, 17.368], [1.752, -10.206, 17.438], [-5.225, -6.695, 17.514], [-4.215, -3.196, 17.666], [-0.195, -2.122, 18.22], [-1.14, -5.567, 18.159], [-2.144, -9.017, 18.19], [-3.19, -12.533, 18.206], [-5.608, -0.931, 20.318], [1.43, -4.423, 20.315], [0.42, -7.899, 20.28], [-0.598, -11.366, 20.276], [2.52, -13.732, 20.966], [-2.486, -3.307, 20.996], [-3.497, -6.766, 20.961], [-4.509, -10.236, 20.944], [-0.02, -2.129, 21.148], [-1.02, -5.612, 21.124], [-2.035, -9.072, 21.124], [-3.046, -12.538, 21.133], [-7.04, -2.411, 23.616], [-0.013, -5.89, 23.595], [-1.016, -9.359, 23.588], [-2.025, -12.831, 23.596], [-1.592, -3.571, 23.71], [-2.589, -7.039, 23.674], [-3.592, -10.506, 23.649], [-0.588, -0.09, 23.681], [-3.173, -1.242, 23.843], [-4.178, -4.715, 23.848], [-5.178, -8.181, 23.841], [1.846, -11.661, 23.822], [-2.198, -1.526, 26.319], [-3.21, -4.986, 26.328], [-4.226, -8.446, 26.328], [2.802, -11.93, 26.306], [-0.73, -3.824, 26.461], [-1.745, -7.29, 26.44], [-2.756, -10.749, 26.412], [-7.762, -0.326, 26.442], [-4.644, -2.695, 27.164], [-5.663, -6.16, 27.16], [1.354, -9.637, 27.121], [0.367, -13.132, 27.121], [-2.038, -1.535, 29.247], [-3.085, -5.05, 29.262], [-4.087, -8.498, 29.291], [2.993, -11.942, 29.233]]}, "structure_relaxed_in_r2scan": {"lattice_angstrom": [[-8.027, 0.0, 0.0], [4.013, -13.902, 0.0], [-1.054, -0.063, 47.42]], "species": ["Te", "Te", "Te", "Ta", "Ta", "Te", "Ta", "Ta", "Ta", "Ta", "Ta", "Ta", "Te", "Te", "Te", "Te", "Te", "Te", "Te", "Te", "Ge", "Ge", "Ge", "Ge", "Ge", "Ge", "Ge", "Ge", "Ge", "Ge", "Ge", "Ge", "Ge", "Ge", "Ge", "Ge", "Ge", "Ge", "Ge", "Ge", "Ge", "Ge", "Ge", "Ge", "Ge", "Ge", "Ge", "Ge", "Ge", "Ge", "Ge", "Ge", "Ge", "Ge", "Ge", "Ge", "Ge", "Ge", "Ge", "Ge", "Ge", "Ge", "Ge", "Ge", "Ge", "Ge", "Ge", "Ge", "Ge", "Ge", "Ge", "Ge", "Ge", "Ge", "Ge", "Ge", "Ge", "Ge", "Ge", "Ge", "Ge", "Ge", "Ge", "Ge", "Ge", "Ge", "Ge", "Ge", "Ge", "Ge", "Ge", "Ge", "Ge", "Ge", "Ge", "Ge", "Ge", "Ge", "Ge", "Ge", "Ge", "Ge", "Ge", "Ge", "Ge", "Ge", "Ge", "Ge", "Ge", "Ge", "Ge", "Ge", "Ge", "Ge", "Ge", "Ge", "Ge", "Ge", "Ge", "Ge", "Ge", "Ge", "Ge", "Ge", "Ge", "Ge", "Ge", "Ge", "Ge", "Ge", "Ge", "Ge", "Ge", "Ge", "Ge", "Ge", "Ge", "Ge", "Ge", "Ge", "Ge", "Ge", "Ge", "Ge", "Ge", "Ge", "Ge", "Ge", "Te", "Te", "Te", "Te", "Te", "Te", "Te", "Te", "Ta", "Ta", "Ta", "Ta", "Ta", "Ta", "Te", "Ta", "Ta", "Te", "Te", "Te", "Te", "Te", "Te", "Te", "Te", "Te", "Te", "Te", "Te", "Te", "Te", "Te", "Ta", "Ta", "Ta", "Ta", "Te", "Te", "Te", "Te", "Ta", "Ta", "Ta", "Ta", "Te", "Te", "Te", "Te", "Ta", "Ta", "Ta", "Ta", "Te", "Te", "Te", "Te", "Te", "Te", "Te", "Te", "Te", "Te", "Te", "Te"], "cartesian_positions_angstrom": [[0.138, -10.801, -17.633], [1.203, -7.317, -17.479], [-5.781, -3.797, -17.44], [-5.338, -9.682, -17.316], [1.778, -13.037, -17.382], [-4.759, -0.34, -17.414], [-4.318, -6.131, -17.377], [-3.257, -2.626, -17.379], [1.302, -11.109, -15.197], [-3.384, -0.689, -14.954], [2.044, -7.908, -14.855], [-4.604, -4.179, -14.912], [-2.021, -3.085, -14.986], [3.059, -13.319, -14.947], [-3.358, -6.599, -14.875], [-4.254, -10.003, -14.631], [-0.502, -8.813, -14.511], [0.844, -5.262, -14.354], [-5.87, -1.751, -14.191], [-0.858, -12.313, -14.044], [-2.312, -1.119, -12.277], [-4.091, -4.552, -12.225], [2.084, -8.014, -12.136], [-4.023, -11.538, -11.779], [-1.792, -8.122, -11.894], [0.083, -4.656, -11.813], [-0.016, -11.65, -11.621], [-6.086, -1.2, -11.621], [-2.073, -3.44, -11.281], [-3.938, -6.871, -11.241], [-0.228, -0.063, -11.241], [2.014, -10.288, -11.123], [0.168, -6.959, -11.0], [-2.001, -10.389, -10.983], [-5.948, -3.542, -10.931], [-4.027, -0.069, -10.872], [-1.997, -3.476, -8.751], [-3.951, -6.934, -8.724], [-0.058, -0.004, -8.699], [2.01, -10.412, -8.629], [0.025, -6.952, -8.566], [-2.029, -10.422, -8.531], [-6.025, -3.496, -8.519], [-4.038, -0.021, -8.471], [-1.989, -5.767, -7.809], [-4.026, -9.224, -7.794], [-0.031, -2.319, -7.807], [2.001, -12.729, -7.784], [-2.066, -12.761, -7.786], [0.005, -9.266, -7.774], [-5.969, -5.822, -7.778], [-3.986, -2.358, -7.768], [0.0, -2.317, -5.325], [2.007, -12.744, -5.325], [0.0, -9.268, -5.325], [-4.013, -2.317, -5.325], [-2.007, -12.744, -5.325], [-4.013, -9.268, -5.325], [-6.02, -5.793, -5.325], [-2.007, -5.793, -5.325], [-6.02, -1.158, -4.506], [-4.013, -11.585, -4.506], [2.007, -8.11, -4.506], [-2.007, -1.158, -4.506], [0.0, -11.585, -4.506], [-2.007, -8.11, -4.506], [-4.013, -4.634, -4.506], [0.0, -4.634, -4.506], [-6.02, -1.158, -2.048], [-4.013, -11.585, -2.048], [2.007, -8.11, -2.048], [-2.007, -1.158, -2.048], [0.0, -11.585, -2.048], [-2.007, -8.11, -2.048], [-4.013, -4.634, -2.048], [0.0, -4.634, -2.048], [-4.013, 0.0, -1.229], [-2.007, -10.427, -1.229], [-4.013, -6.951, -1.229], [0.0, 0.0, -1.229], [2.007, -10.427, -1.229], [0.0, -6.951, -1.229], [-2.007, -3.476, -1.229], [-6.02, -3.476, -1.229], [-4.013, 0.0, 1.229], [-2.007, -10.427, 1.229], [-4.013, -6.951, 1.229], [0.0, 0.0, 1.229], [2.007, -10.427, 1.229], [0.0, -6.951, 1.229], [-2.007, -3.476, 1.229], [-6.02, -3.476, 1.229], [2.007, -12.744, 2.048], [0.0, -9.268, 2.048], [-2.007, -5.793, 2.048], [-2.007, -12.744, 2.048], [-4.013, -9.268, 2.048], [-6.02, -5.793, 2.048], [0.0, -2.317, 2.048], [-4.013, -2.317, 2.048], [2.007, -12.744, 4.506], [0.0, -9.268, 4.506], [-2.007, -5.793, 4.506], [-2.007, -12.744, 4.506], [-4.013, -9.268, 4.506], [-6.02, -5.793, 4.506], [0.0, -2.317, 4.506], [-4.013, -2.317, 4.506], [-4.013, -11.585, 5.325], [2.007, -8.11, 5.325], [0.0, -4.634, 5.325], [0.0, -11.585, 5.325], [-2.007, -8.11, 5.325], [-4.013, -4.634, 5.325], [-6.02, -1.158, 5.325], [-2.007, -1.158, 5.325], [-0.037, -11.549, 7.768], [-4.026, -4.643, 7.775], [1.949, -8.086, 7.779], [-1.955, -1.147, 7.785], [-6.022, -1.178, 7.783], [-3.992, -11.589, 7.806], [0.005, -4.685, 7.794], [-2.032, -8.142, 7.808], [0.017, -13.888, 8.472], [2.001, -10.413, 8.521], [-1.993, -3.486, 8.532], [-4.046, -6.956, 8.57], [-6.032, -3.496, 8.628], [-3.964, -13.905, 8.698], [-0.071, -6.976, 8.724], [-2.028, -10.432, 8.753], [-0.002, -13.847, 10.872], [1.917, -10.374, 10.934], [-2.026, -3.526, 10.985], [-4.196, -6.956, 11.005], [-6.042, -3.625, 11.12], [-7.816, 0.05, 11.239], [-0.09, -7.046, 11.24], [-1.965, -10.476, 11.282], [2.056, -12.716, 11.621], [-4.012, -2.266, 11.624], [-4.121, -9.258, 11.823], [-2.234, -5.793, 11.895], [-0.005, -2.377, 11.783], [-6.115, -5.899, 12.134], [0.055, -9.367, 12.223], [-1.721, -12.8, 12.273], [-3.193, -1.613, 14.058], [1.822, -12.178, 14.193], [-4.906, -8.658, 14.362], [-3.547, -5.106, 14.523], [0.196, -3.919, 14.621], [-0.684, -7.333, 14.864], [-7.114, -0.602, 14.939], [-2.047, -10.843, 14.972], [0.538, -9.772, 14.909], [-6.092, -6.002, 14.85], [-0.67, -13.232, 14.951], [-5.362, -2.815, 15.199], [-0.819, -11.308, 17.37], [0.23, -7.81, 17.379], [0.687, -13.591, 17.42], [-5.853, -0.888, 17.38], [1.262, -4.241, 17.314], [1.704, -10.134, 17.444], [-5.292, -6.613, 17.482], [-4.216, -3.126, 17.643], [-0.258, -2.033, 18.196], [-1.194, -5.482, 18.132], [-2.219, -8.96, 18.194], [-3.263, -12.452, 18.215], [-5.61, -0.888, 20.299], [1.434, -4.365, 20.262], [0.441, -7.847, 20.29], [-0.59, -11.326, 20.284], [2.508, -13.682, 20.994], [-2.503, -3.25, 21.01], [-3.494, -6.717, 20.988], [-4.504, -10.193, 20.99], [-0.019, -2.089, 21.109], [-1.007, -5.544, 21.073], [-2.018, -9.018, 21.099], [-3.041, -12.512, 21.118], [-7.005, -2.367, 23.557], [-0.001, -5.852, 23.536], [-0.988, -9.33, 23.552], [-1.982, -12.793, 23.558], [-1.558, -3.519, 23.697], [-2.589, -7.031, 23.704], [-3.579, -10.47, 23.695], [-0.555, -0.026, 23.7], [-3.143, -1.195, 23.851], [-4.145, -4.681, 23.856], [-5.172, -8.155, 23.868], [1.857, -11.619, 23.851], [-2.098, -1.476, 26.294], [-3.129, -4.994, 26.31], [-4.143, -8.45, 26.329], [2.896, -11.902, 26.301], [-0.649, -3.804, 26.408], [-1.652, -7.292, 26.414], [-2.644, -10.744, 26.393], [-7.648, -0.306, 26.408], [-4.545, -2.673, 27.127], [-5.586, -6.149, 27.127], [1.449, -9.63, 27.156], [0.467, -13.107, 27.117], [-1.872, -1.542, 29.192], [-2.925, -5.042, 29.21], [-3.944, -8.513, 29.271], [3.149, -11.959, 29.213]]}}, {"contact_face": "(001)", "contact_strains_percent": [3.8, -4.3], "area_angstrom2": 83.7, "formula": "Ge97Ta18Te42", "electron_barrier_eV": 0.69, "hole_barrier_eV": -0.03, "interface_energy_J_per_m2": 0.65, "k_mesh": [4, 4, 1], "largest_force_eV_per_angstrom": 0.055, "relaxation_settled": true, "thickest_mixed_layer_angstrom": 0.1, "contact_atoms": 60, "contact_atoms_over_3.6_angstrom_from_the_semiconductors": 43, "structure_from_the_learned_potential": {"lattice_angstrom": [[-8.027, 0.0, 0.0], [2.007, -10.427, 0.0], [-0.105, -0.18, 47.168]], "species": ["Te", "Te", "Te", "Ta", "Ta", "Ta", "Te", "Ta", "Te", "Te", "Ta", "Te", "Te", "Te", "Ge", "Ge", "Ge", "Ge", "Ge", "Ge", "Ge", "Ge", "Ge", "Ge", "Ge", "Ge", "Ge", "Ge", "Ge", "Ge", "Ge", "Ge", "Ge", "Ge", "Ge", "Ge", "Ge", "Ge", "Ge", "Ge", "Ge", "Ge", "Ge", "Ge", "Ge", "Ge", "Ge", "Ge", "Ge", "Ge", "Ge", "Ge", "Ge", "Ge", "Ge", "Ge", "Ge", "Ge", "Ge", "Ge", "Ge", "Ge", "Ge", "Ge", "Ge", "Ge", "Ge", "Ge", "Ge", "Ge", "Ge", "Ge", "Ge", "Ge", "Ge", "Ge", "Ge", "Ge", "Ge", "Ge", "Ge", "Ge", "Ge", "Ge", "Ge", "Ge", "Ge", "Ge", "Ge", "Ge", "Ge", "Ge", "Ge", "Ge", "Ge", "Ge", "Ge", "Ge", "Ge", "Ge", "Ge", "Ge", "Ge", "Ge", "Ge", "Ge", "Ge", "Ge", "Ge", "Ge", "Te", "Te", "Te", "Ge", "Te", "Te", "Ta", "Te", "Ta", "Ta", "Ta", "Te", "Te", "Te", "Te", "Te", "Te", "Te", "Te", "Te", "Te", "Te", "Te", "Ta", "Ta", "Ta", "Te", "Te", "Te", "Ta", "Ta", "Ta", "Te", "Te", "Te", "Ta", "Ta", "Ta", "Te", "Te", "Te", "Te", "Te", "Te", "Te", "Te", "Te"], "cartesian_positions_angstrom": [[0.692, -5.851, -17.228], [1.262, -9.494, -17.298], [0.034, -2.406, -17.155], [-1.131, -8.041, -16.97], [-1.807, -4.594, -17.063], [-2.588, -1.172, -17.093], [-5.33, -5.273, -14.387], [-0.798, -0.709, -14.88], [-1.609, -6.389, -14.76], [-1.384, -9.922, -14.925], [0.207, -4.158, -14.863], [-2.489, -2.989, -14.826], [-5.541, -8.676, -14.182], [-6.329, -1.714, -14.226], [-1.811, -1.083, -12.2], [-1.993, -8.042, -12.109], [-0.035, -4.55, -12.156], [-4.212, -4.645, -11.95], [-5.98, -8.146, -11.703], [-5.972, -1.188, -11.671], [-3.861, 0.042, -11.23], [-3.955, -6.935, -11.049], [-0.019, -6.867, -11.182], [-2.059, -3.423, -11.272], [-6.15, -3.52, -10.954], [0.011, -0.032, -10.92], [-3.966, -0.005, -8.713], [-3.984, -6.943, -8.593], [0.001, -6.928, -8.687], [-2.044, -3.469, -8.744], [-6.038, -3.489, -8.534], [-8.014, -0.013, -8.506], [-3.961, -9.279, -7.791], [-1.988, -5.762, -7.8], [-4.008, -2.308, -7.799], [-0.001, -9.242, -7.792], [-6.018, -5.814, -7.774], [-0.047, -2.347, -7.774], [0.0, -2.317, -5.325], [0.0, -9.268, -5.325], [-4.013, -2.317, -5.325], [-4.013, -9.268, -5.325], [-6.02, -5.793, -5.325], [-2.007, -5.793, -5.325], [-6.02, -1.158, -4.506], [-6.02, -8.11, -4.506], [-2.007, -1.158, -4.506], [-2.007, -8.11, -4.506], [-4.013, -4.634, -4.506], [0.0, -4.634, -4.506], [-6.02, -1.158, -2.048], [-6.02, -8.11, -2.048], [-2.007, -1.158, -2.048], [-2.007, -8.11, -2.048], [-4.013, -4.634, -2.048], [0.0, -4.634, -2.048], [-4.013, 0.0, -1.229], [-4.013, -6.951, -1.229], [0.0, 0.0, -1.229], [0.0, -6.951, -1.229], [-2.007, -3.476, -1.229], [-6.02, -3.476, -1.229], [-4.013, 0.0, 1.229], [-4.013, -6.951, 1.229], [0.0, 0.0, 1.229], [0.0, -6.951, 1.229], [-2.007, -3.476, 1.229], [-6.02, -3.476, 1.229], [0.0, -9.268, 2.048], [-2.007, -5.793, 2.048], [-4.013, -9.268, 2.048], [-6.02, -5.793, 2.048], [0.0, -2.317, 2.048], [-4.013, -2.317, 2.048], [0.0, -9.268, 4.506], [-2.007, -5.793, 4.506], [-4.013, -9.268, 4.506], [-6.02, -5.793, 4.506], [0.0, -2.317, 4.506], [-4.013, -2.317, 4.506], [-6.02, -8.11, 5.325], [0.0, -4.634, 5.325], [-2.007, -8.11, 5.325], [-4.013, -4.634, 5.325], [-6.02, -1.158, 5.325], [-2.007, -1.158, 5.325], [-2.014, -8.086, 7.776], [-1.969, -1.128, 7.774], [-4.052, -4.627, 7.784], [0.017, -4.654, 7.793], [-6.036, -1.167, 7.808], [-6.037, -8.14, 7.794], [-2.012, -3.465, 8.504], [-1.998, -10.414, 8.538], [-4.048, -6.954, 8.598], [0.001, -6.974, 8.663], [-6.039, -3.473, 8.716], [-8.008, -0.002, 8.75], [-1.897, -10.382, 10.958], [-2.02, -3.461, 10.918], [-4.102, -6.956, 11.056], [0.021, -7.025, 11.14], [-6.083, -3.546, 11.238], [-0.01, -0.009, 11.288], [-4.006, -2.263, 11.748], [-2.042, -5.783, 11.694], [-3.863, -9.265, 11.899], [-0.12, -2.397, 12.055], [-6.06, -5.876, 12.166], [-0.04, -9.302, 12.183], [-3.464, -1.752, 14.295], [-2.963, -8.648, 14.369], [-2.279, -5.387, 14.223], [-0.982, -3.0, 14.438], [1.383, -7.416, 14.827], [-7.746, -0.308, 14.904], [-0.436, -9.596, 14.903], [-6.39, -3.956, 15.082], [0.18, -2.346, 16.945], [0.871, -5.759, 17.043], [1.547, -9.209, 17.118], [-0.96, -7.972, 17.255], [-2.295, -0.883, 17.291], [-5.626, -3.652, 18.169], [-6.233, -0.225, 18.039], [-4.866, -7.096, 18.022], [-1.505, -4.452, 17.472], [-0.132, -2.345, 20.0], [1.191, -9.322, 20.048], [0.543, -5.87, 20.045], [-4.167, -1.608, 20.917], [-2.78, -8.544, 20.886], [-3.505, -5.058, 20.925], [-5.902, -3.727, 21.031], [-6.522, -0.222, 20.973], [-5.167, -7.226, 20.975], [-7.059, -3.965, 23.432], [-7.696, -0.492, 23.371], [-6.351, -7.436, 23.375], [-4.56, -5.264, 23.597], [-5.22, -1.819, 23.591], [-3.88, -8.771, 23.546], [-2.735, -3.123, 23.844], [-1.392, -10.081, 23.82], [-2.08, -6.6, 23.843], [-3.875, -3.375, 26.262], [-2.499, -10.295, 26.254], [-3.17, -6.8, 26.286], [-5.578, -5.504, 26.295], [-6.23, -1.994, 26.293], [-4.876, -8.945, 26.265], [-1.53, -4.679, 27.187], [-2.222, -1.253, 27.168], [-0.868, -8.172, 27.209], [-4.278, -3.481, 29.185], [-2.9, -10.328, 29.144], [-3.52, -6.912, 29.227]]}, "structure_relaxed_in_r2scan": {"lattice_angstrom": [[-8.027, 0.0, 0.0], [2.007, -10.427, 0.0], [-0.216, 0.112, 47.043]], "species": ["Te", "Te", "Te", "Ta", "Ta", "Ta", "Te", "Ta", "Te", "Te", "Ta", "Te", "Te", "Te", "Ge", "Ge", "Ge", "Ge", "Ge", "Ge", "Ge", "Ge", "Ge", "Ge", "Ge", "Ge", "Ge", "Ge", "Ge", "Ge", "Ge", "Ge", "Ge", "Ge", "Ge", "Ge", "Ge", "Ge", "Ge", "Ge", "Ge", "Ge", "Ge", "Ge", "Ge", "Ge", "Ge", "Ge", "Ge", "Ge", "Ge", "Ge", "Ge", "Ge", "Ge", "Ge", "Ge", "Ge", "Ge", "Ge", "Ge", "Ge", "Ge", "Ge", "Ge", "Ge", "Ge", "Ge", "Ge", "Ge", "Ge", "Ge", "Ge", "Ge", "Ge", "Ge", "Ge", "Ge", "Ge", "Ge", "Ge", "Ge", "Ge", "Ge", "Ge", "Ge", "Ge", "Ge", "Ge", "Ge", "Ge", "Ge", "Ge", "Ge", "Ge", "Ge", "Ge", "Ge", "Ge", "Ge", "Ge", "Ge", "Ge", "Ge", "Ge", "Ge", "Ge", "Ge", "Ge", "Ge", "Te", "Te", "Te", "Ge", "Te", "Te", "Ta", "Te", "Ta", "Ta", "Ta", "Te", "Te", "Te", "Te", "Te", "Te", "Te", "Te", "Te", "Te", "Te", "Te", "Ta", "Ta", "Ta", "Te", "Te", "Te", "Ta", "Ta", "Ta", "Te", "Te", "Te", "Ta", "Ta", "Ta", "Te", "Te", "Te", "Te", "Te", "Te", "Te", "Te", "Te"], "cartesian_positions_angstrom": [[0.66, -6.102, -17.185], [1.23, -9.731, -17.3], [-0.005, -2.665, -17.15], [-1.155, -8.338, -16.93], [-1.846, -4.88, -16.98], [-2.632, -1.428, -17.043], [-5.262, -5.41, -14.348], [-0.867, -0.855, -14.869], [-1.4, -6.728, -14.609], [-1.533, -10.233, -14.933], [0.249, -4.412, -14.851], [-2.448, -3.232, -14.785], [-5.707, -8.793, -14.199], [-6.441, -1.882, -14.23], [-1.789, -1.133, -12.198], [-1.978, -8.004, -11.879], [-0.003, -4.568, -12.129], [-4.195, -4.641, -11.913], [-6.0, -8.204, -11.705], [-6.01, -1.193, -11.697], [-3.859, -0.023, -11.286], [-4.025, -6.933, -11.041], [0.04, -6.844, -11.118], [-2.034, -3.454, -11.237], [-6.132, -3.512, -10.938], [-0.012, -0.06, -10.892], [-3.977, 0.001, -8.728], [-3.988, -6.968, -8.579], [-0.004, -6.94, -8.632], [-2.042, -3.481, -8.723], [-6.034, -3.494, -8.525], [-8.017, -0.033, -8.489], [-3.97, -9.294, -7.791], [-2.001, -5.771, -7.796], [-4.005, -2.309, -7.81], [-0.006, -9.26, -7.793], [-6.014, -5.819, -7.772], [-0.044, -2.362, -7.764], [0.0, -2.317, -5.325], [0.0, -9.268, -5.325], [-4.013, -2.317, -5.325], [-4.013, -9.268, -5.325], [-6.02, -5.793, -5.325], [-2.007, -5.793, -5.325], [-6.02, -1.158, -4.506], [-6.02, -8.11, -4.506], [-2.007, -1.158, -4.506], [-2.007, -8.11, -4.506], [-4.013, -4.634, -4.506], [0.0, -4.634, -4.506], [-6.02, -1.158, -2.048], [-6.02, -8.11, -2.048], [-2.007, -1.158, -2.048], [-2.007, -8.11, -2.048], [-4.013, -4.634, -2.048], [0.0, -4.634, -2.048], [-4.013, 0.0, -1.229], [-4.013, -6.951, -1.229], [0.0, 0.0, -1.229], [0.0, -6.951, -1.229], [-2.007, -3.476, -1.229], [-6.02, -3.476, -1.229], [-4.013, 0.0, 1.229], [-4.013, -6.951, 1.229], [0.0, 0.0, 1.229], [0.0, -6.951, 1.229], [-2.007, -3.476, 1.229], [-6.02, -3.476, 1.229], [0.0, -9.268, 2.048], [-2.007, -5.793, 2.048], [-4.013, -9.268, 2.048], [-6.02, -5.793, 2.048], [0.0, -2.317, 2.048], [-4.013, -2.317, 2.048], [0.0, -9.268, 4.506], [-2.007, -5.793, 4.506], [-4.013, -9.268, 4.506], [-6.02, -5.793, 4.506], [0.0, -2.317, 4.506], [-4.013, -2.317, 4.506], [-6.02, -8.11, 5.325], [0.0, -4.634, 5.325], [-2.007, -8.11, 5.325], [-4.013, -4.634, 5.325], [-6.02, -1.158, 5.325], [-2.007, -1.158, 5.325], [-2.01, -8.091, 7.773], [-1.968, -1.131, 7.768], [-4.048, -4.626, 7.784], [0.017, -4.651, 7.798], [-6.032, -1.171, 7.81], [-6.029, -8.143, 7.792], [-2.013, -3.465, 8.494], [-1.995, -10.417, 8.519], [-4.043, -6.949, 8.575], [0.007, -6.972, 8.636], [-6.035, -3.485, 8.712], [-8.002, -0.004, 8.724], [-1.904, -10.402, 10.928], [-2.003, -3.455, 10.904], [-4.024, -6.985, 11.034], [-0.045, -7.08, 11.124], [-6.074, -3.5, 11.264], [-0.009, 0.008, 11.246], [-3.976, -2.26, 11.756], [-2.034, -5.746, 11.719], [-3.851, -9.281, 11.883], [-0.124, -2.364, 12.025], [-6.061, -5.921, 11.914], [-0.052, -9.345, 12.173], [-3.458, -1.664, 14.296], [-2.894, -8.544, 14.344], [-2.318, -5.317, 14.253], [-0.988, -2.928, 14.389], [1.261, -7.236, 14.69], [-7.695, -0.198, 14.84], [-0.375, -9.52, 14.895], [-6.347, -3.825, 15.048], [0.245, -2.237, 16.886], [0.968, -5.666, 17.017], [1.666, -9.097, 17.034], [-0.856, -7.864, 17.234], [-2.197, -0.781, 17.287], [-5.527, -3.538, 18.085], [-6.144, -0.12, 17.972], [-4.765, -6.988, 17.966], [-1.42, -4.352, 17.45], [-0.054, -2.251, 19.976], [1.27, -9.23, 19.948], [0.616, -5.781, 20.014], [-4.075, -1.495, 20.916], [-2.677, -8.446, 20.872], [-3.419, -4.978, 20.935], [-5.826, -3.611, 20.948], [-6.442, -0.104, 20.893], [-5.075, -7.142, 20.898], [-6.876, -3.849, 23.341], [-7.766, -0.377, 23.216], [-6.394, -7.426, 23.222], [-4.474, -5.505, 23.575], [-5.249, -1.419, 23.547], [-3.853, -8.683, 23.53], [-2.897, -3.086, 23.84], [-1.3, -9.932, 23.816], [-1.966, -6.55, 23.872], [-4.008, -3.335, 26.226], [-2.61, -10.194, 26.149], [-3.278, -6.811, 26.21], [-5.686, -5.487, 26.192], [-6.347, -1.912, 26.177], [-5.026, -8.91, 26.169], [-1.663, -4.644, 27.144], [-2.342, -1.211, 27.082], [-0.96, -8.121, 27.144], [-4.404, -3.448, 29.13], [-3.026, -10.303, 28.997], [-3.647, -6.891, 29.15]]}}, {"contact_face": "(001)", "contact_strains_percent": [3.8, -4.3], "area_angstrom2": 83.7, "formula": "Ge97Ta19Te42", "electron_barrier_eV": 0.67, "hole_barrier_eV": -0.02, "interface_energy_J_per_m2": 0.66, "k_mesh": [4, 4, 1], "largest_force_eV_per_angstrom": 0.107, "relaxation_settled": true, "thickest_mixed_layer_angstrom": 0.1, "contact_atoms": 61, "contact_atoms_over_3.6_angstrom_from_the_semiconductors": 44, "structure_from_the_learned_potential": {"lattice_angstrom": [[-8.027, 0.0, 0.0], [2.007, -10.427, 0.0], [3.412, 3.588, 47.244]], "species": ["Te", "Te", "Ta", "Te", "Ta", "Ta", "Ta", "Ta", "Ta", "Te", "Te", "Te", "Te", "Te", "Te", "Ge", "Ge", "Ge", "Ge", "Ge", "Ge", "Ge", "Ge", "Ge", "Ge", "Ge", "Ge", "Ge", "Ge", "Ge", "Ge", "Ge", "Ge", "Ge", "Ge", "Ge", "Ge", "Ge", "Ge", "Ge", "Ge", "Ge", "Ge", "Ge", "Ge", "Ge", "Ge", "Ge", "Ge", "Ge", "Ge", "Ge", "Ge", "Ge", "Ge", "Ge", "Ge", "Ge", "Ge", "Ge", "Ge", "Ge", "Ge", "Ge", "Ge", "Ge", "Ge", "Ge", "Ge", "Ge", "Ge", "Ge", "Ge", "Ge", "Ge", "Ge", "Ge", "Ge", "Ge", "Ge", "Ge", "Ge", "Ge", "Ge", "Ge", "Ge", "Ge", "Ge", "Ge", "Ge", "Ge", "Ge", "Ge", "Ge", "Ge", "Ge", "Ge", "Ge", "Ge", "Ge", "Ge", "Ge", "Ge", "Ge", "Ge", "Ge", "Ge", "Ge", "Ge", "Ge", "Ge", "Te", "Te", "Te", "Ge", "Te", "Te", "Ta", "Te", "Ta", "Ta", "Ta", "Te", "Te", "Te", "Te", "Te", "Te", "Te", "Te", "Te", "Te", "Te", "Te", "Ta", "Ta", "Ta", "Te", "Te", "Te", "Ta", "Ta", "Ta", "Te", "Te", "Te", "Ta", "Ta", "Ta", "Te", "Te", "Te", "Te", "Te", "Te", "Te", "Te", "Te"], "cartesian_positions_angstrom": [[-5.747, -9.108, -17.721], [-7.045, -2.224, -17.548], [-5.361, -0.043, -17.413], [-6.349, -5.672, -17.421], [-3.96, -7.027, -17.345], [-4.633, -3.539, -17.314], [-4.693, -8.963, -15.209], [-6.096, -1.826, -14.943], [-5.116, -5.37, -14.904], [-2.264, -10.2, -14.893], [-3.559, -3.112, -14.838], [-0.558, -0.651, -14.628], [-2.842, -6.862, -14.738], [0.401, -4.178, -14.336], [1.248, -7.554, -14.125], [-5.926, -1.278, -12.189], [-4.262, -4.776, -12.19], [-1.809, -1.112, -12.043], [-2.057, -8.047, -11.99], [0.024, -4.566, -11.755], [-6.038, -8.126, -11.657], [-2.158, -3.513, -11.302], [-3.959, -0.016, -11.282], [-7.836, -0.094, -11.064], [-5.966, -3.439, -10.996], [-0.077, -6.94, -10.983], [-4.008, -6.918, -10.996], [-2.047, -3.465, -8.752], [-3.964, -0.012, -8.741], [-7.977, -0.014, -8.61], [-6.002, -3.468, -8.57], [-0.033, -6.932, -8.543], [-4.019, -6.963, -8.562], [-0.025, -2.339, -7.805], [0.019, -9.282, -7.8], [-3.996, -2.297, -7.793], [-3.954, -9.296, -7.789], [-2.038, -5.751, -7.778], [-6.025, -5.788, -7.764], [0.0, -2.317, -5.325], [0.0, -9.268, -5.325], [-4.013, -2.317, -5.325], [-4.013, -9.268, -5.325], [-6.02, -5.793, -5.325], [-2.007, -5.793, -5.325], [-6.02, -1.158, -4.506], [-6.02, -8.11, -4.506], [-2.007, -1.158, -4.506], [-2.007, -8.11, -4.506], [-4.013, -4.634, -4.506], [0.0, -4.634, -4.506], [-6.02, -1.158, -2.048], [-6.02, -8.11, -2.048], [-2.007, -1.158, -2.048], [-2.007, -8.11, -2.048], [-4.013, -4.634, -2.048], [0.0, -4.634, -2.048], [-4.013, 0.0, -1.229], [-4.013, -6.951, -1.229], [0.0, 0.0, -1.229], [0.0, -6.951, -1.229], [-2.007, -3.476, -1.229], [-6.02, -3.476, -1.229], [-4.013, 0.0, 1.229], [-4.013, -6.951, 1.229], [0.0, 0.0, 1.229], [0.0, -6.951, 1.229], [-2.007, -3.476, 1.229], [-6.02, -3.476, 1.229], [0.0, -9.268, 2.048], [-2.007, -5.793, 2.048], [-4.013, -9.268, 2.048], [-6.02, -5.793, 2.048], [0.0, -2.317, 2.048], [-4.013, -2.317, 2.048], [0.0, -9.268, 4.506], [-2.007, -5.793, 4.506], [-4.013, -9.268, 4.506], [-6.02, -5.793, 4.506], [0.0, -2.317, 4.506], [-4.013, -2.317, 4.506], [-6.02, -8.11, 5.325], [0.0, -4.634, 5.325], [-2.007, -8.11, 5.325], [-4.013, -4.634, 5.325], [-6.02, -1.158, 5.325], [-2.007, -1.158, 5.325], [0.006, -4.631, 7.784], [-2.055, -1.143, 7.783], [-2.027, -8.129, 7.788], [-4.006, -4.665, 7.778], [-6.023, -1.156, 7.802], [-6.003, -8.098, 7.796], [-0.02, -6.966, 8.566], [-2.021, -3.472, 8.575], [-0.036, 0.002, 8.585], [-5.99, -3.489, 8.612], [-2.033, -10.415, 8.721], [-3.989, -6.957, 8.719], [-0.036, -7.015, 10.998], [-2.062, -3.454, 11.018], [1.868, -10.363, 11.025], [-5.935, -3.444, 11.079], [-2.007, -10.432, 11.238], [-3.937, -6.93, 11.248], [-6.072, -5.826, 11.774], [-0.004, -2.312, 11.678], [-4.143, -9.32, 11.942], [-1.85, -5.69, 12.015], [-3.965, -2.331, 12.155], [-0.021, -9.2, 12.164], [-6.51, -6.303, 14.328], [0.193, -2.636, 14.222], [-4.995, -9.825, 14.444], [-0.984, -5.08, 14.417], [-3.334, -0.654, 14.824], [-2.228, -7.771, 14.814], [0.481, -8.895, 14.896], [-3.614, -4.102, 15.003], [-2.178, -5.759, 16.883], [-2.843, -2.334, 17.002], [-1.53, -9.294, 17.067], [-1.03, -0.109, 17.258], [0.291, -7.204, 17.283], [-4.411, -4.445, 18.073], [-3.814, -7.881, 17.944], [-5.149, -1.002, 17.954], [-0.486, -3.659, 17.446], [-1.926, -5.769, 19.947], [-1.241, -9.214, 20.011], [-2.597, -2.24, 20.008], [-5.929, -6.51, 20.775], [-5.299, -10.0, 20.77], [-6.58, -3.056, 20.798], [-4.196, -4.395, 20.944], [-3.577, -7.89, 20.888], [-4.925, -0.888, 20.908], [-3.107, -4.165, 23.381], [-2.462, -7.642, 23.323], [-3.794, -0.69, 23.34], [-5.601, -2.848, 23.503], [-4.937, -6.322, 23.468], [-4.27, -9.804, 23.474], [0.599, -5.004, 23.65], [1.27, -8.484, 23.656], [-0.063, -1.534, 23.675], [-6.414, -4.784, 26.117], [-5.737, -8.299, 26.123], [-7.064, -1.31, 26.14], [-4.691, -2.662, 26.244], [-4.047, -6.15, 26.209], [-3.344, -9.611, 26.222], [-0.728, -3.432, 26.941], [-0.071, -6.935, 26.896], [-1.391, 0.015, 26.969], [-6.241, -4.768, 29.052], [-5.581, -8.219, 29.085], [-6.89, -1.282, 29.114]]}, "structure_relaxed_in_r2scan": {"lattice_angstrom": [[-8.027, 0.0, 0.0], [2.007, -10.427, 0.0], [3.508, 3.677, 47.176]], "species": ["Te", "Te", "Ta", "Te", "Ta", "Ta", "Ta", "Ta", "Ta", "Te", "Te", "Te", "Te", "Te", "Te", "Ge", "Ge", "Ge", "Ge", "Ge", "Ge", "Ge", "Ge", "Ge", "Ge", "Ge", "Ge", "Ge", "Ge", "Ge", "Ge", "Ge", "Ge", "Ge", "Ge", "Ge", "Ge", "Ge", "Ge", "Ge", "Ge", "Ge", "Ge", "Ge", "Ge", "Ge", "Ge", "Ge", "Ge", "Ge", "Ge", "Ge", "Ge", "Ge", "Ge", "Ge", "Ge", "Ge", "Ge", "Ge", "Ge", "Ge", "Ge", "Ge", "Ge", "Ge", "Ge", "Ge", "Ge", "Ge", "Ge", "Ge", "Ge", "Ge", "Ge", "Ge", "Ge", "Ge", "Ge", "Ge", "Ge", "Ge", "Ge", "Ge", "Ge", "Ge", "Ge", "Ge", "Ge", "Ge", "Ge", "Ge", "Ge", "Ge", "Ge", "Ge", "Ge", "Ge", "Ge", "Ge", "Ge", "Ge", "Ge", "Ge", "Ge", "Ge", "Ge", "Ge", "Ge", "Ge", "Ge", "Te", "Te", "Te", "Ge", "Te", "Te", "Ta", "Te", "Ta", "Ta", "Ta", "Te", "Te", "Te", "Te", "Te", "Te", "Te", "Te", "Te", "Te", "Te", "Te", "Ta", "Ta", "Ta", "Te", "Te", "Te", "Ta", "Ta", "Ta", "Te", "Te", "Te", "Ta", "Ta", "Ta", "Te", "Te", "Te", "Te", "Te", "Te", "Te", "Te", "Te"], "cartesian_positions_angstrom": [[-5.787, -9.171, -17.645], [-7.022, -2.296, -17.507], [-5.357, -0.082, -17.391], [-6.348, -5.759, -17.4], [-3.915, -7.121, -17.322], [-4.581, -3.683, -17.365], [-4.59, -9.026, -15.206], [-6.067, -1.778, -14.897], [-5.023, -5.449, -14.889], [-2.15, -10.303, -14.886], [-3.491, -3.204, -14.906], [-0.568, -0.762, -14.599], [-2.754, -7.013, -14.555], [0.496, -4.28, -14.356], [1.347, -7.692, -14.076], [-5.954, -1.32, -12.16], [-4.299, -4.82, -12.202], [-1.812, -1.163, -11.99], [-2.091, -8.04, -11.804], [0.041, -4.575, -11.744], [-6.03, -8.187, -11.575], [-2.184, -3.577, -11.313], [-3.986, -0.05, -11.285], [-7.844, -0.145, -11.019], [-5.954, -3.473, -10.965], [-0.036, -6.935, -10.981], [-4.06, -6.904, -10.934], [-2.056, -3.468, -8.756], [-3.976, 0.002, -8.727], [-7.989, -0.025, -8.576], [-6.008, -3.463, -8.546], [-0.048, -6.929, -8.534], [-4.027, -6.965, -8.509], [-0.039, -2.35, -7.8], [0.008, -9.275, -7.804], [-3.996, -2.294, -7.797], [-3.969, -9.298, -7.784], [-2.042, -5.745, -7.773], [-6.039, -5.784, -7.76], [0.0, -2.317, -5.325], [0.0, -9.268, -5.325], [-4.013, -2.317, -5.325], [-4.013, -9.268, -5.325], [-6.02, -5.793, -5.325], [-2.007, -5.793, -5.325], [-6.02, -1.158, -4.506], [-6.02, -8.11, -4.506], [-2.007, -1.158, -4.506], [-2.007, -8.11, -4.506], [-4.013, -4.634, -4.506], [0.0, -4.634, -4.506], [-6.02, -1.158, -2.048], [-6.02, -8.11, -2.048], [-2.007, -1.158, -2.048], [-2.007, -8.11, -2.048], [-4.013, -4.634, -2.048], [0.0, -4.634, -2.048], [-4.013, 0.0, -1.229], [-4.013, -6.951, -1.229], [0.0, 0.0, -1.229], [0.0, -6.951, -1.229], [-2.007, -3.476, -1.229], [-6.02, -3.476, -1.229], [-4.013, 0.0, 1.229], [-4.013, -6.951, 1.229], [0.0, 0.0, 1.229], [0.0, -6.951, 1.229], [-2.007, -3.476, 1.229], [-6.02, -3.476, 1.229], [0.0, -9.268, 2.048], [-2.007, -5.793, 2.048], [-4.013, -9.268, 2.048], [-6.02, -5.793, 2.048], [0.0, -2.317, 2.048], [-4.013, -2.317, 2.048], [0.0, -9.268, 4.506], [-2.007, -5.793, 4.506], [-4.013, -9.268, 4.506], [-6.02, -5.793, 4.506], [0.0, -2.317, 4.506], [-4.013, -2.317, 4.506], [-6.02, -8.11, 5.325], [0.0, -4.634, 5.325], [-2.007, -8.11, 5.325], [-4.013, -4.634, 5.325], [-6.02, -1.158, 5.325], [-2.007, -1.158, 5.325], [0.013, -4.614, 7.797], [-2.041, -1.129, 7.779], [-2.018, -8.101, 7.777], [-3.995, -4.656, 7.782], [-6.016, -1.141, 7.802], [-5.989, -8.083, 7.788], [-0.006, -6.95, 8.546], [-2.024, -3.447, 8.571], [-0.028, 0.016, 8.556], [-5.97, -3.469, 8.597], [-2.02, -10.391, 8.669], [-3.978, -6.943, 8.7], [-0.018, -6.971, 10.969], [-1.999, -3.458, 11.04], [1.87, -10.339, 10.983], [-5.99, -3.44, 11.084], [-1.984, -10.28, 11.183], [-3.936, -6.912, 11.224], [-6.058, -5.815, 11.77], [0.003, -2.257, 11.704], [-4.163, -9.294, 11.92], [-1.854, -5.7, 11.998], [-3.968, -2.209, 11.842], [0.031, -9.142, 12.155], [-6.513, -6.361, 14.316], [0.284, -2.671, 14.25], [-5.066, -9.913, 14.412], [-0.963, -5.114, 14.367], [-3.237, -0.79, 14.713], [-2.288, -7.826, 14.774], [0.408, -8.938, 14.89], [-3.639, -4.193, 14.996], [-2.219, -5.796, 16.844], [-2.921, -2.359, 17.004], [-1.623, -9.357, 17.001], [-1.108, -0.157, 17.251], [0.218, -7.247, 17.276], [-4.472, -4.493, 18.035], [-3.859, -7.917, 17.907], [-5.227, -1.044, 17.927], [-0.543, -3.694, 17.425], [-1.963, -5.782, 19.956], [-1.298, -9.235, 19.961], [-2.615, -2.251, 20.007], [-5.991, -6.514, 20.788], [-5.344, -10.02, 20.769], [-6.633, -3.093, 20.801], [-4.219, -4.422, 20.921], [-3.635, -7.898, 20.832], [-4.975, -0.939, 20.848], [-3.116, -4.173, 23.341], [-2.513, -7.659, 23.252], [-3.836, -0.721, 23.267], [-5.638, -2.908, 23.512], [-4.993, -6.269, 23.482], [-4.303, -9.826, 23.461], [0.536, -5.022, 23.647], [1.25, -8.483, 23.642], [-0.085, -1.55, 23.668], [-6.357, -4.785, 26.072], [-5.694, -8.272, 26.074], [-7.001, -1.343, 26.096], [-4.617, -2.669, 26.193], [-3.977, -6.141, 26.159], [-3.308, -9.611, 26.158], [-0.677, -3.445, 26.924], [-0.027, -6.925, 26.863], [-1.336, 0.008, 26.902], [-6.118, -4.751, 29.001], [-5.498, -8.213, 28.996], [-6.746, -1.286, 29.039]]}}, {"contact_face": "(20-1)", "contact_strains_percent": [-4.0, -5.4], "area_angstrom2": 97.6, "formula": "Ge113Ta9Te31", "electron_barrier_eV": 0.67, "hole_barrier_eV": -0.01, "interface_energy_J_per_m2": 0.48, "k_mesh": [4, 4, 1], "largest_force_eV_per_angstrom": 0.228, "relaxation_settled": true, "thickest_mixed_layer_angstrom": 0.1, "contact_atoms": 40, "contact_atoms_over_3.6_angstrom_from_the_semiconductors": 27, "structure_from_the_learned_potential": {"lattice_angstrom": [[-2.007, 10.427, 0.0], [-8.027, -6.951, 0.0], [3.842, 0.213, 39.956]], "species": ["Te", "Te", "Te", "Te", "Te", "Te", "Te", "Ge", "Ge", "Ge", "Ge", "Ge", "Ge", "Ge", "Ge", "Ge", "Ge", "Ge", "Ge", "Ge", "Ge", "Ge", "Ge", "Ge", "Ge", "Ge", "Ge", "Ge", "Ge", "Ge", "Ge", "Ge", "Ge", "Ge", "Ge", "Ge", "Ge", "Ge", "Ge", "Ge", "Ge", "Ge", "Ge", "Ge", "Ge", "Ge", "Ge", "Ge", "Ge", "Ge", "Ge", "Ge", "Ge", "Ge", "Ge", "Ge", "Ge", "Ge", "Ge", "Ge", "Ge", "Ge", "Ge", "Ge", "Ge", "Ge", "Ge", "Ge", "Ge", "Ge", "Ge", "Ge", "Ge", "Ge", "Ge", "Ge", "Ge", "Ge", "Ge", "Ge", "Ge", "Ge", "Ge", "Ge", "Ge", "Ge", "Ge", "Ge", "Ge", "Ge", "Ge", "Ge", "Ge", "Ge", "Ge", "Ge", "Ge", "Ge", "Ge", "Ge", "Ge", "Ge", "Ge", "Ge", "Ge", "Ge", "Ge", "Ge", "Ge", "Ge", "Ge", "Ge", "Ge", "Ge", "Ge", "Ge", "Ge", "Ge", "Ge", "Te", "Te", "Te", "Te", "Te", "Te", "Ge", "Te", "Te", "Te", "Te", "Te", "Te", "Te", "Te", "Te", "Ta", "Ta", "Ta", "Ta", "Ta", "Ta", "Ta", "Ta", "Ta", "Te", "Te", "Te", "Te", "Te", "Te", "Te", "Te", "Te"], "cartesian_positions_angstrom": [[-2.585, -0.837, -14.455], [-3.063, 1.944, -14.427], [-7.462, 1.761, -14.448], [-7.074, -4.384, -14.427], [-2.868, 5.613, -14.404], [-5.886, 5.852, -14.397], [-6.94, -1.109, -14.383], [-3.917, 2.262, -11.963], [-7.918, -4.616, -11.983], [-7.969, 2.23, -11.969], [-2.055, -1.148, -11.931], [-2.105, 5.766, -11.921], [-6.11, -1.173, -11.897], [-6.008, 5.795, -11.834], [-10.001, 3.462, -11.221], [-5.97, 3.432, -11.149], [-1.949, 3.448, -11.1], [-4.058, -0.017, -11.076], [-8.098, -0.033, -11.039], [-4.029, 6.968, -11.028], [-6.003, -3.476, -11.015], [-10.016, 3.479, -8.708], [-5.988, 3.464, -8.662], [-1.975, 3.467, -8.63], [-4.037, 0.007, -8.611], [-8.06, -0.007, -8.587], [-4.016, 6.97, -8.58], [-6.001, -3.466, -8.571], [-1.995, 1.148, -7.81], [-8.008, 4.621, -7.808], [-3.992, 4.63, -7.797], [-6.04, 1.162, -7.787], [-2.014, 8.138, -7.781], [-8.02, -2.321, -7.77], [-4.009, -2.3, -7.764], [-8.027, -2.317, -5.325], [-2.007, 8.11, -5.325], [-6.02, 1.158, -5.325], [-8.027, 4.634, -5.325], [-2.007, 1.158, -5.325], [-4.013, 4.634, -5.325], [-4.013, -2.317, -5.325], [-6.02, -1.158, -4.506], [-8.027, 2.317, -4.506], [-4.013, 2.317, -4.506], [-6.02, 5.793, -4.506], [-8.027, -4.634, -4.506], [-2.007, 5.793, -4.506], [-2.007, -1.158, -4.506], [-6.02, -1.158, -2.048], [-8.027, 2.317, -2.048], [-4.013, 2.317, -2.048], [-6.02, 5.793, -2.048], [-8.027, -4.634, -2.048], [-2.007, 5.793, -2.048], [-2.007, -1.158, -2.048], [-4.013, 0.0, -1.229], [-6.02, 3.476, -1.229], [-2.007, 3.476, -1.229], [-4.013, 6.951, -1.229], [-6.02, -3.476, -1.229], [-8.027, 0.0, -1.229], [-2.007, 10.427, -1.229], [-4.013, 0.0, 1.229], [-6.02, 3.476, 1.229], [-2.007, 3.476, 1.229], [-4.013, 6.951, 1.229], [-6.02, -3.476, 1.229], [-8.027, 0.0, 1.229], [0.0, 0.0, 1.229], [-2.007, 1.158, 2.048], [-4.013, 4.634, 2.048], [-8.027, -2.317, 2.048], [-2.007, 8.11, 2.048], [-4.013, -2.317, 2.048], [-6.02, 1.158, 2.048], [-8.027, 4.634, 2.048], [-2.007, 1.158, 4.506], [-4.013, 4.634, 4.506], [-8.027, -2.317, 4.506], [-2.007, 8.11, 4.506], [-4.013, -2.317, 4.506], [-6.02, 1.158, 4.506], [-8.027, 4.634, 4.506], [-8.027, -4.634, 5.325], [-2.007, 5.793, 5.325], [-6.02, -1.158, 5.325], [-8.027, 2.317, 5.325], [-2.007, -1.158, 5.325], [-4.013, 2.317, 5.325], [-6.02, 5.793, 5.325], [-4.02, 2.294, 7.77], [-8.039, 2.326, 7.779], [-8.032, -4.66, 7.779], [-2.027, 5.811, 7.782], [-6.011, -1.155, 7.788], [-6.03, 5.819, 7.787], [-1.997, -1.173, 7.835], [-2.013, 3.478, 8.52], [-6.021, 3.488, 8.533], [-8.024, 0.006, 8.587], [-6.056, -3.47, 8.619], [-4.008, -0.009, 8.679], [-10.019, 3.472, 8.709], [-4.031, 6.931, 8.714], [-2.052, 3.507, 10.933], [-5.97, 3.51, 10.951], [-8.028, 0.033, 11.037], [-6.075, -3.421, 11.09], [-4.007, 0.023, 11.171], [-9.982, 3.499, 11.222], [-4.044, 6.825, 11.226], [-6.042, 1.245, 11.868], [-8.151, -2.262, 11.877], [-1.973, 1.249, 11.88], [-2.018, 8.072, 11.909], [-7.9, 4.693, 11.919], [-4.055, -2.331, 11.958], [-4.003, 4.462, 12.054], [-0.97, 5.061, 14.376], [-1.83, 1.746, 14.389], [-5.988, 1.793, 14.38], [-7.019, 5.06, 14.389], [-4.741, -2.544, 14.444], [-1.693, 7.804, 14.446], [-3.89, 3.647, 14.523], [-7.901, 3.325, 17.963], [-6.529, -3.696, 18.01], [-7.246, -0.137, 18.123], [-4.035, -1.341, 18.224], [-4.616, 2.186, 17.963], [-5.288, 5.569, 17.928], [-2.505, 7.884, 18.304], [-1.226, 1.024, 18.397], [-1.878, 4.498, 18.226], [-8.286, 1.604, 20.032], [-6.886, -5.591, 20.02], [-7.626, -2.18, 20.004], [-5.926, 3.708, 20.01], [-4.531, -3.543, 20.015], [-5.315, 0.513, 20.026], [-2.064, -1.109, 20.0], [-2.903, 2.66, 20.007], [-3.559, 5.866, 19.988], [0.117, -0.524, 21.807], [-0.572, 2.873, 21.711], [-1.223, 6.412, 21.618], [-6.536, 1.819, 22.096], [-5.182, -5.227, 22.097], [-5.754, -1.683, 21.837], [-2.577, -2.93, 21.98], [-3.231, 0.639, 21.878], [-3.936, 4.107, 22.054]]}, "structure_relaxed_in_r2scan": {"lattice_angstrom": [[-2.007, 10.427, 0.0], [-8.027, -6.951, 0.0], [3.504, 0.211, 40.195]], "species": ["Te", "Te", "Te", "Te", "Te", "Te", "Te", "Ge", "Ge", "Ge", "Ge", "Ge", "Ge", "Ge", "Ge", "Ge", "Ge", "Ge", "Ge", "Ge", "Ge", "Ge", "Ge", "Ge", "Ge", "Ge", "Ge", "Ge", "Ge", "Ge", "Ge", "Ge", "Ge", "Ge", "Ge", "Ge", "Ge", "Ge", "Ge", "Ge", "Ge", "Ge", "Ge", "Ge", "Ge", "Ge", "Ge", "Ge", "Ge", "Ge", "Ge", "Ge", "Ge", "Ge", "Ge", "Ge", "Ge", "Ge", "Ge", "Ge", "Ge", "Ge", "Ge", "Ge", "Ge", "Ge", "Ge", "Ge", "Ge", "Ge", "Ge", "Ge", "Ge", "Ge", "Ge", "Ge", "Ge", "Ge", "Ge", "Ge", "Ge", "Ge", "Ge", "Ge", "Ge", "Ge", "Ge", "Ge", "Ge", "Ge", "Ge", "Ge", "Ge", "Ge", "Ge", "Ge", "Ge", "Ge", "Ge", "Ge", "Ge", "Ge", "Ge", "Ge", "Ge", "Ge", "Ge", "Ge", "Ge", "Ge", "Ge", "Ge", "Ge", "Ge", "Ge", "Ge", "Ge", "Ge", "Ge", "Te", "Te", "Te", "Te", "Te", "Te", "Ge", "Te", "Te", "Te", "Te", "Te", "Te", "Te", "Te", "Te", "Ta", "Ta", "Ta", "Ta", "Ta", "Ta", "Ta", "Ta", "Ta", "Te", "Te", "Te", "Te", "Te", "Te", "Te", "Te", "Te"], "cartesian_positions_angstrom": [[-2.708, -0.92, -14.406], [-3.153, 1.862, -14.387], [-7.412, 1.78, -14.41], [-7.156, -4.367, -14.404], [-2.819, 5.653, -14.4], [-5.832, 5.882, -14.386], [-6.92, -1.122, -14.345], [-3.944, 2.247, -11.9], [-7.957, -4.622, -11.95], [-7.985, 2.228, -11.925], [-2.083, -1.166, -11.879], [-2.115, 5.775, -11.889], [-6.118, -1.175, -11.842], [-6.029, 5.794, -11.811], [-10.025, 3.455, -11.203], [-5.996, 3.434, -11.12], [-1.972, 3.455, -11.084], [-4.064, -0.028, -11.027], [-8.104, -0.032, -11.011], [-4.048, 6.951, -11.003], [-6.029, -3.486, -11.006], [-10.032, 3.476, -8.689], [-6.002, 3.466, -8.639], [-1.984, 3.473, -8.616], [-4.046, 0.005, -8.574], [-8.07, -0.002, -8.566], [-4.026, 6.97, -8.561], [-6.01, -3.465, -8.562], [-2.0, 1.153, -7.805], [-8.023, 4.62, -7.809], [-4.002, 4.626, -7.795], [-6.045, 1.165, -7.779], [-2.021, 8.135, -7.776], [-8.025, -2.32, -7.768], [-4.016, -2.309, -7.759], [-8.027, -2.317, -5.325], [-2.007, 8.11, -5.325], [-6.02, 1.158, -5.325], [-8.027, 4.634, -5.325], [-2.007, 1.158, -5.325], [-4.013, 4.634, -5.325], [-4.013, -2.317, -5.325], [-6.02, -1.158, -4.506], [-8.027, 2.317, -4.506], [-4.013, 2.317, -4.506], [-6.02, 5.793, -4.506], [-8.027, -4.634, -4.506], [-2.007, 5.793, -4.506], [-2.007, -1.158, -4.506], [-6.02, -1.158, -2.048], [-8.027, 2.317, -2.048], [-4.013, 2.317, -2.048], [-6.02, 5.793, -2.048], [-8.027, -4.634, -2.048], [-2.007, 5.793, -2.048], [-2.007, -1.158, -2.048], [-4.013, 0.0, -1.229], [-6.02, 3.476, -1.229], [-2.007, 3.476, -1.229], [-4.013, 6.951, -1.229], [-6.02, -3.476, -1.229], [-8.027, 0.0, -1.229], [-2.007, 10.427, -1.229], [-4.013, 0.0, 1.229], [-6.02, 3.476, 1.229], [-2.007, 3.476, 1.229], [-4.013, 6.951, 1.229], [-6.02, -3.476, 1.229], [-8.027, 0.0, 1.229], [0.0, 0.0, 1.229], [-2.007, 1.158, 2.048], [-4.013, 4.634, 2.048], [-8.027, -2.317, 2.048], [-2.007, 8.11, 2.048], [-4.013, -2.317, 2.048], [-6.02, 1.158, 2.048], [-8.027, 4.634, 2.048], [-2.007, 1.158, 4.506], [-4.013, 4.634, 4.506], [-8.027, -2.317, 4.506], [-2.007, 8.11, 4.506], [-4.013, -2.317, 4.506], [-6.02, 1.158, 4.506], [-8.027, 4.634, 4.506], [-8.027, -4.634, 5.325], [-2.007, 5.793, 5.325], [-6.02, -1.158, 5.325], [-8.027, 2.317, 5.325], [-2.007, -1.158, 5.325], [-4.013, 2.317, 5.325], [-6.02, 5.793, 5.325], [-4.015, 2.298, 7.766], [-8.039, 2.329, 7.774], [-8.032, -4.658, 7.773], [-2.02, 5.811, 7.776], [-6.0, -1.153, 7.781], [-6.021, 5.817, 7.78], [-1.996, -1.175, 7.828], [-2.007, 3.479, 8.511], [-6.015, 3.486, 8.514], [-8.012, 0.004, 8.558], [-6.051, -3.472, 8.58], [-3.995, -0.008, 8.654], [-10.019, 3.47, 8.679], [-4.019, 6.93, 8.692], [-2.057, 3.506, 10.924], [-5.972, 3.516, 10.928], [-8.019, 0.038, 11.003], [-6.051, -3.431, 11.04], [-4.007, 0.025, 11.144], [-10.005, 3.505, 11.192], [-4.034, 6.848, 11.2], [-6.034, 1.245, 11.822], [-8.118, -2.272, 11.796], [-1.98, 1.255, 11.872], [-1.99, 8.077, 11.886], [-7.914, 4.687, 11.859], [-4.051, -2.328, 11.908], [-4.007, 4.488, 12.022], [-0.844, 4.965, 14.333], [-1.875, 1.797, 14.394], [-5.971, 1.737, 14.359], [-7.093, 5.043, 14.355], [-4.724, -2.56, 14.406], [-1.621, 7.719, 14.426], [-3.992, 3.703, 14.48], [-7.872, 3.347, 18.058], [-6.506, -3.619, 18.115], [-7.202, -0.09, 18.112], [-4.038, -1.312, 18.267], [-4.576, 2.232, 18.038], [-5.231, 5.623, 17.985], [-2.517, 7.982, 18.517], [-1.162, 1.03, 18.527], [-1.847, 4.515, 18.388], [-8.164, 1.538, 20.104], [-6.784, -5.52, 20.095], [-7.584, -1.998, 20.066], [-5.866, 3.778, 20.105], [-4.45, -3.574, 20.112], [-5.278, 0.588, 20.106], [-2.238, -0.976, 20.159], [-2.889, 2.609, 20.111], [-3.588, 5.914, 20.104], [0.107, -0.5, 21.758], [-0.522, 2.944, 21.732], [-1.216, 6.461, 21.722], [-6.503, 1.868, 22.202], [-5.15, -5.2, 22.218], [-5.724, -1.656, 21.915], [-2.531, -2.878, 22.115], [-3.248, 0.684, 22.086], [-3.864, 4.12, 22.161]]}}], "notes_on_the_results": {"notes": ["at hole barriers under 0.02 eV the Fermi level is inside r²SCAN's own valence band, whose holes may hold the barrier up", "the search could add or remove atoms at the chemical potentials given, as if from a reservoir, and the interface energy includes what that gained; had the two crystals been their only source, with pure elements left over, the same cells would give 0.76 J/m², or less if those elements reacted in turn"]}, "run_times": ["structure search with the learned potential PET-MAD, 6 runs (115 to 212 atoms): 416 to 828 s each on 16 vCPUs (AMD EPYC, Intel Xeon).", "r²SCAN relaxation in our DFT code (212 atoms): 855 s on 60 vCPUs (Intel Xeon).", "r²SCAN single point in our DFT code (212 atoms): 1,556 s on 60 vCPUs (Intel Xeon).", "r²SCAN relaxation in our DFT code, 3 runs (153 to 158 atoms): 539 to 1,475 s each on 16 vCPUs (Intel Xeon).", "r²SCAN single point in our DFT code, 3 runs (153 to 158 atoms): 180 to 368 s each on 60 vCPUs (AMD EPYC, Intel Xeon)."]}